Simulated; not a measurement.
{"formula": "Ag6SeSF2", "space_group": "P1", "property": "quasiparticle band gap", "method": {"name": "G₀W₀ from r²SCAN with the DFT code's correction for the incomplete basis, without phonons or spin–orbit coupling, but for the values that name the coupling", "program": "The DFT code, with the basis correction from", "known_error": "In our tests on 29 compounds of Ag, G₀W₀ from r²SCAN with the basis correction and the self-energy's diagonal alone missed 16 measured band gaps by 0.2 eV on average (by 7% in the median) and by 0.4 at worst, and was too wide in 4 and too narrow in 12. It lay from 0.27 eV below to 0.70 eV above the 13 measured optical gaps, which excitons can lower, and differed from them by 9% in the median. Spin–orbit coupling was included in those tests."}, "notes": ["For the gap with spin–orbit coupling, each band edge is moved as the coupling moves it in r²SCAN.", "Coordinates of k are in the reciprocal axes of the conventional cell."], "values": {"band_gap_eV": 1.42, "gap_type": "indirect", "valence_top_at": "near k = (0.49, −0.21, 0.29)", "conduction_bottom_at": "Γ", "least_direct_gap_eV": 1.96, "least_direct_gap_at": "near k = (0.03, 0.05, 0.05)", "numerical_error_eV": 0.25, "quasiparticle_weight_at_valence_top": 0.75, "quasiparticle_weight_at_conduction_bottom": 0.77, "gap_between_the_same_states_in_r²SCAN_eV": 0.73, "gap_between_the_same_states_with_bare_exchange_eV": 6.5, "band_gap_with_spin_orbit_eV": 1.4, "least_direct_gap_with_spin_orbit_eV": 1.92}, "structure": {"cell": {"a": 6.123, "b": 6.396, "c": 6.385, "alpha": 61.15, "beta": 64.39, "gamma": 62.47}, "sites": [["Ag", "1a", 0, 0, 0], ["Ag", "1a", 0.0258, 0.6277, 0.8346], ["Ag", "1a", 0.0957, 0.4034, 0.5078], ["Ag", "1a", 0.3201, 0.8047, 0.3064], ["Ag", "1a", 0.5473, 0.837, 0.6215], ["Ag", "1a", 0.6477, 0.2969, 0.3427], ["Se", "1a", 0.3668, 0.1815, 0.8189], ["S", "1a", 0.7907, 0.6831, 0.2613], ["F", "1a", 0.6752, 0.4451, 0.9342], ["F", "1a", 1.0003, 0.0489, 0.5359]], "relaxed_in": "r²SCAN", "starting_structure": "a calculated one from the Alexandria database"}, "ground_state": {"method": "r²SCAN", "program": "dft", "energy_above_hull_meV_per_atom": 17, "band_gap_eV": 0.73, "magnetic_order": "none"}, "notes_on_the_results": {"notes": ["On 32 k-points, with the screening and the empty bands cut off at 100 eV, G₀W₀'s gap is an unconverged 1.23 eV between the final edge states. Extrapolating the mesh, from 12 and 32 points, changes that by +0.01 eV. The DFT code's own correction for the incomplete basis, taken from two further runs on that finer mesh, one without it and one with it and with the program's own choice of bands and screening cutoff, changes it by +0.18 eV. An edge lies between the mesh's points, where the correction is interpolated. The numerical error is about ±0.25 eV, mostly from the basis. The basis's share of that error isn't measured for this crystal, but is taken as 40% of the correction, and at least 0.25 eV.", "The compact d levels of Ag converge very slowly with the basis in GW, so where they form a band edge, the gap rests on the DFT code's correction for that basis, and may be off by a few tenths of an eV.", "As is usual, this G₀W₀ takes only the self-energy's diagonal, and linearises the quasiparticle equation. The weights Z are from the runs without the basis correction.", "The DFT code gives the quasiparticle levels and their correction for the basis, and our own scripts extrapolate them in k-points and interpolate them onto a denser mesh of k-points."]}, "run_times": {"this_property": ["G₀W₀@r²SCAN quasiparticle energies with their ground state (10 atoms, 12 k-points, 500 bands, 100 eV screening cutoff): 18 s on 4 vCPUs (Intel Xeon).", "G₀W₀@r²SCAN quasiparticle energies with their ground state (10 atoms, 32 k-points, 500 bands, 100 eV screening cutoff): 34 s on 16 vCPUs (Intel Xeon).", "r²SCAN single point with band energies, 2 runs (10 atoms, 5×5×5 k-mesh): 77 s (bands at 3 k-points) and 2.3 min (bands at 17 k-points) on 4 vCPUs (Intel Xeon).", "G₀W₀@r²SCAN quasiparticle energies without the basis correction, with their ground state (10 atoms, 32 k-points, 500 bands, 100 eV screening cutoff): 6.7 min on 4 vCPUs (Intel Xeon).", "G₀W₀@r²SCAN quasiparticle energies with the basis correction, with their ground state (10 atoms, 32 k-points, 338 bands, 100 eV screening cutoff): 8.4 min on 4 vCPUs (Intel Xeon).", "r²SCAN+SOC single point with band energies (10 atoms, 100 k-points, with a search for the band edges over many further k-points): 57 s on 16 vCPUs (Intel Xeon).", "Together these used 1.7 vCPU-hours."]}}